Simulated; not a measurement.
{"formula": "Ga4GeSb2Se", "space_group": "I-42m", "property": "lattice thermal conductivity", "of": {"temperature_K": 300}, "method": {"name": "the phonons' Boltzmann equation with three-phonon, four-phonon and isotope scattering, and wave-like tunnelling between branches, on forces from r²SCAN+rVV10", "program": "The DFT code, phono3py 4.13 and FourPhonon 1.3, with our own scripts for the force constants", "known_error": "In our test of r²SCAN near 300 K on 44 crystals that are bonded in three dimensions, it lay typically 13% above single crystals' measured values and 50% above polycrystals', and one in ten was off by a factor of 2."}, "notes": ["The crystal is taken as perfectly ordered, and any mixing of its elements on one kind of site, as in a solid solution, would usually lower the conductivity, and greatly if their masses differ widely.", "The conductivity is a mean over directions, for the perfect lattice as it is at 0 K, whether or not that survives to this temperature.", "The force constants were fitted to the forces in 140 randomly displaced supercells, with Born charges found by perturbation theory with r²SCAN.", "The strongest bonds set the cubic forces' share, which says little of a loosely held atom.", "The carriers' medians are weighted by the heat that each mode carries, and that of the free path needn't be the product of the other two. These medians follow whichever modes still carry the heat, so more scattering can raise them.", "Branches are counted from the lowest at each wavevector.", "The phonons' mesh has 1,210 wavevectors, and a listed mode's share of the heat is that of all its equivalent wavevectors together. The modes nearest Γ also stand for the longer waves that the mesh misses, so their shares, and those of the lowest frequencies, depend on the mesh.", "Tunnelling between branches is in the conductivity, and is left out of the shares of the heat and of the medians.", "The grains' walls are taken to scatter every phonon. The values by axis within one grain have the bulk crystal's tunnelling.", "Wavevectors q are in the reciprocal axes of the conventional cell.", "The values leave out spin–orbit coupling.", "The remaining notes are on the crystal's structure and ground state.", "The ground state's two gaps alone don't show whether spin–orbit coupling has inverted the bands.", "With spin–orbit coupling a gap in r²SCAN+rVV10 is usually too narrow, unless the bands are inverted, so it needn't be nearer the real one than the gap without."], "caution": "The crystal's structure or ground state is in some doubt; see the notes after the results.", "values": {"conductivity_W_per_m_K": 9.9, "conductivity_by_axis_W_per_m_K": {"a": 10, "b": 10, "c": 9.3}, "isotopically_pure_conductivity_W_per_m_K": 10, "conductivity_in_100_nm_grains_W_per_m_K": 4.9, "conductivity_by_axis_within_one_100_nm_grain_W_per_m_K": {"a": 5.2, "b": 5.2, "c": 4.2}, "frequency_below_which_heat_is_carried_in_100_nm_grains_cm-1": {"50%": 56, "90%": 119}, "percent_of_heat_by_the_lowest_three_branches_in_100_nm_grains": 55, "lattice_thermal_diffusivity_mm2_per_s": 6.6, "isochoric_heat_capacity_MJ_per_m3_K": 1.51, "heat_carriers": {"median_free_path_nm": 100, "median_speed_km_per_s": 2.1, "median_lifetime_ps": 42, "percent_of_heat_capacity_that_carries_half_the_heat": 1.3}, "frequency_below_which_heat_is_carried_cm-1": {"50%": 43, "90%": 86}, "percent_of_heat_by_frequency_cm-1": {"0 to 20": 14, "20 to 40": 31, "40 to 60": 29, "60 to 80": 14, "80 to 100": 5, "100 to 120": 2, "120 to 140": 2, "over 140": 3}, "percent_of_heat_by_branch": {"1": 32, "2": 22, "3": 20, "4": 3, "5": 3, "6": 4, "7 to 24": 15}, "modes_that_carry_the_most_heat": [{"branch": 1, "at": "q = (1/11, 0, 1/5)", "equivalent_wavevectors": 8, "frequency_cm-1": 16, "speed_km_per_s": 2.0, "lifetime_ps": 490, "percent_of_heat": 4.4}, {"branch": 3, "at": "q = (1/11, 0, 0)", "equivalent_wavevectors": 4, "frequency_cm-1": 21, "speed_km_per_s": 4.0, "lifetime_ps": 220, "percent_of_heat": 4.3}, {"branch": 1, "at": "q = (1/11, 0, 0)", "equivalent_wavevectors": 4, "frequency_cm-1": 14, "speed_km_per_s": 2.8, "lifetime_ps": 320, "percent_of_heat": 2.9}, {"branch": 2, "at": "q = (1/11, 0, 0)", "equivalent_wavevectors": 4, "frequency_cm-1": 14, "speed_km_per_s": 2.7, "lifetime_ps": 290, "percent_of_heat": 2.5}, {"branch": 3, "at": "q = (1/11, 0, 1/5)", "equivalent_wavevectors": 8, "frequency_cm-1": 34, "speed_km_per_s": 4.2, "lifetime_ps": 56, "percent_of_heat": 2.2}, {"branch": 1, "at": "q = (1/11, 1/11, 0)", "equivalent_wavevectors": 4, "frequency_cm-1": 14, "speed_km_per_s": 1.9, "lifetime_ps": 550, "percent_of_heat": 2.1}, {"branch": 3, "at": "q = (0, 0, 1/5)", "equivalent_wavevectors": 2, "frequency_cm-1": 23, "speed_km_per_s": 4.1, "lifetime_ps": 170, "percent_of_heat": 1.9}, {"branch": 1, "at": "q = (1/11, 1/11, 1/5)", "equivalent_wavevectors": 8, "frequency_cm-1": 20, "speed_km_per_s": 2.1, "lifetime_ps": 200, "percent_of_heat": 1.7}], "heat_capacity_weighted_anharmonic_linewidth_percent_of_frequency": 0.86, "cubic_forces_at_classical_thermal_displacements_percent_of_harmonic": 18, "four_phonon_percent_of_heat_carrying_phonons_scattering": 11, "tunnelling_percent_of_conductivity": 1}, "structure": {"cell": {"a": 5.921, "c": 11.854}, "sites": [["Ga", "8i", 0.2395, 0.2395, 0.1182], ["Ge", "2a", 0, 0, 0], ["Sb", "4d", 0, 0.5, 0.25], ["Se", "2b", 0, 0, 0.5]], "relaxed_in": "r²SCAN+rVV10", "starting_structure": "a calculated one from the Alexandria database"}, "ground_state": {"method": "r²SCAN+rVV10", "program": "dft", "energy_above_hull_meV_per_atom": 27, "magnetic_order": "none"}, "notes_on_the_results": {"notes": ["The conductivity would be 13% higher without four-phonon scattering, and 1% lower in the relaxation-time approximation.", "Our own correction for the longest sound waves, which phono3py's mesh samples poorly, gives 11% of the conductivity.", "By the fitted force constants, the lowest optical mode at Γ is 59 cm⁻¹, moving the atoms mostly perpendicular to c, with 54% of its kinetic energy on Ga, 25% on Sb, 10% on Ge and 10% on Se; and the lowest mode of the waves that double the cell, at q = (1/2, 1/2, 0), is 42 cm⁻¹, moving the atoms mostly perpendicular to c, with 63% of its kinetic energy on Sb and 37% on Ga.", "A separate calculation of its harmonic spectrum, by frozen waves, found no imaginary mode at its own wavevectors.", "The remaining notes are on the crystal's structure and ground state.", "In r²SCAN+rVV10, a gap as narrow as this crystal's is often half the real one, or less."]}, "run_times": {"this_property": ["Drawing of randomly displaced supercells: 1 s on 4 vCPUs (AMD EPYC).", "r²SCAN+rVV10 single point, 142 runs: from 26 s (24 atoms, 32 k-points) to 9.6 min (40 atoms, 30 k-points) on 4 vCPUs, summing to 3.3 h.", "r²SCAN+rVV10 single point, 2 runs (40 atoms, 60 k-points): 45 s to 1.8 min each on 16 vCPUs.", "r²SCAN DFPT permittivity and Born charges with their ground state (8 atoms, 200 k-points, further k-points of its own for the field's response): 3.4 min on 4 vCPUs (Intel Xeon 6975P-C).", "phono3py and FourPhonon, phonon Boltzmann transport with three-phonon scattering and randomly sampled four-phonon processes, after a fit of force constants to given forces (8 atoms, 1,210 three-phonon q-points): 2.6 min on 16 vCPUs (Intel Xeon).", "Together these used 15 vCPU-hours."]}}